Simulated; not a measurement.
{"formula": "BiGaO3", "space_group": "Pcca", "property": "band gap under pressure", "method": {"name": "r²SCAN, from cells of slightly less and more volume with the shape and atoms relaxed, at 0 K", "program": "dft", "known_error": "In our tests of r²SCAN on nine mostly stiff crystals without moments, the gap's dE/d ln V was on average 1.0 eV from the measured one and its dE/dP 7 meV per GPa, though a soft crystal's error per GPa can be many times that."}, "notes": ["The slopes leave out spin–orbit coupling, which can change them.", "The remaining notes are on the crystal's structure and ground state.", "The measured crystal that matches it was made under high pressure, and may be only metastable at normal pressure.", "With spin–orbit coupling a gap in r²SCAN is usually too narrow, so it needn't be nearer the real one than the gap without."], "caution": "Some of these results are doubtful; see the notes after them.", "values": {"gap_slope_with_pressure_meV_per_GPa": -1.3, "gap_slope_with_log_volume_eV": 0.11, "least_direct_gap_slope_with_log_volume_eV": -0.55, "hydrostatic_bulk_modulus_GPa": 88.8}, "structure": {"cell": {"a": 5.432, "b": 5.141, "c": 9.967}, "sites": [["Bi", "4d", 0.25, 0, 0.1106], ["Ga", "4e", 0.25, 0.5, 0.3574], ["O", "4c", 0, 0.3625, 0.25], ["O", "8f", 0.0972, 0.2311, 0.9479]], "relaxed_in": "r²SCAN", "starting_structure": "a measured one from the Crystallography Open Database"}, "ground_state": {"method": "r²SCAN", "program": "dft", "energy_above_hull_meV_per_atom": 16, "band_gap_eV": 2.4, "band_gap_with_spin_orbit_eV": 2.21, "magnetic_order": "none"}, "notes_on_the_results": {"notes": ["With 2% less and more volume (steps of 0.02 in ln V), and the shape and atoms relaxed, the pressure changes by +1.86 and −1.69 GPa, which is a bulk modulus of 88.8 GPa. Each 1% of volume changes a by 0.30%, b by 0.08% and c by 0.63%.", "The r²SCAN gap changes by 0 meV when squeezed and by +5 meV when stretched, so dE/d ln V is 0.11 eV and dE/dP is −1.3 meV per GPa. The two sides differ, so that slope is rough.", "The least direct gap changes by +12 meV when squeezed and by −10 meV when stretched, so its dE/d ln V is −0.55 eV and its dE/dP is 6.2 meV per GPa.", "A slope of under 1 eV in the volume is within the method's error, so even its sign is unsure.", "The remaining notes are on the crystal's structure and ground state.", "Only estimates put some other structures of this formula higher, so one may still be lower. They rest partly on a stored DFT result in the DFT code's r²SCAN+rVV10, shifted by a fit to the scale of the DFT code's r²SCAN, and partly on a structure that a learned potential relaxed, and DFT didn't.", "Without spin–orbit coupling, a wide gap in r²SCAN of an oxide of Bi is typically within about 10% of the measured edge of absorption."]}, "run_times": {"this_property": ["r²SCAN relaxation in a fixed cell, 6 runs (20 atoms, 144 k-points): from 11 s (2 steps) to 75 s (6 steps) on 16 vCPUs, summing to 3.6 min.", "r²SCAN single point with band energies, 3 runs (20 atoms, 36 k-points, bands at 23 k-points): 13 to 20 s each on 4 vCPUs, summing to 47 s.", "Together these used 60 vCPU-minutes."]}}